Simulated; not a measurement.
{"formula": "Tl3La2NdSe6", "space_group": "C2/m", "property": "band gap", "method": {"name": "HSE06, without phonons or spin–orbit coupling, but for the values that name the coupling", "program": "our DFT code", "known_error": "In our tests on six semiconductors with 4f electrons in the core, HSE06's gap was narrower than the measured one, mostly an edge of absorption, by 0.35 eV on average and by up to 0.6."}, "notes": ["Real 4f levels can lie within the gap, and absorb light below it.", "Coordinates of k are in the reciprocal axes of the conventional cell.", "The remaining notes are on the crystal's structure and ground state.", "Nd is calculated as trivalent, with its 4f electrons held in the core, so their moment and levels are left out. Its PAW file is pslibrary's, regenerated with an added f projector that was set by agreement with VASP.", "The ground state's values with spin–orbit coupling are our DFT code's without it, plus the changes that VASP finds in r²SCAN, since our DFT code can't add it with our PAW files that hold 4f electrons in the core."], "structure": {"cell": {"a": 7.535, "b": 13.05, "c": 8.028, "beta": 108.22}, "sites": [["Tl", "2a", 0, 0, 0], ["Tl", "4g", 0, 0.333, 0], ["La", "4h", 0, 0.1666, 0.5], ["Nd", "2d", 0, 0.5, 0.5], ["Se", "4i", 0.2427, 0, 0.7153], ["Se", "8j", 0.2359, 0.3355, 0.7141]], "relaxed_in": "r²SCAN+rVV10", "starting_structure": "a calculated one from the Alexandria database"}, "values": {"band_gap_eV": 1.93, "gap_type": "indirect", "valence_top_at": "zone-boundary point k = (0, 0, 0.5)", "conduction_bottom_at": "zone-boundary point k = (0.5, 0.5, −0.5)", "least_direct_gap_eV": 2.49, "least_direct_gap_at": "zone-boundary point k = (0, 0, 0.5)", "band_gap_with_spin_orbit_eV": 1.9, "least_direct_gap_with_spin_orbit_eV": 2.4}, "ground_state": {"method": "r²SCAN+rVV10", "program": "our DFT code", "energy_above_hull_meV_per_atom": 0, "band_gap_eV": 1.68, "band_gap_with_spin_orbit_eV": 1.65, "magnetic_order_without_4f_moments": "none"}, "notes_on_the_results": {"notes": ["The gap with spin–orbit coupling is HSE06's, less the 0.03 eV that the coupling takes from the gap in VASP's r²SCAN on this structure. That is only an estimate. The least direct gap with it is estimated in the same way. The coupling can't be added in our DFT code, since our PAW files with 4f electrons in the core are only scalar-relativistic."]}, "run_times": {"this_property": ["Our DFT code, HSE06 single point with band energies (12 atoms, 3×3×3 k-mesh, bands at 7 k-points): 4.2 min on 16 vCPUs (Intel Xeon)."]}}